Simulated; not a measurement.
{"series": "On fluorinated rutile SnO₂(110), with 9.3 F per nm², Al(CH₃)₂L hands one L to one Sn atom, and leaves with one of the surface's halogen atoms", "what_changes": "the ligand L", "about": "These values are gathered from the members' own records, and the series may have further members that aren't given here. A pair of members is compared in the methods that have both. The methods disagree on it if two put it in opposite orders, each by more than any stated margin, and it's otherwise too close to tell if one is within that margin. Signs are counted likewise. A percentage is null where the mean size is within the margin. Agreement between methods doesn't show that they're right.", "quantities": [{"quantity": "the reaction energy, in eV", "methods_and_checks": ["A model of a step in thermal atomic layer etching. Materials and reagents are varied systematically, so this pair needn't be a known or workable etch. A star marks what is bound to the surface. Each gas is the one written molecule, though some would condense or form dimers, as those of Al and Ga do strongly. Plane-wave PAW DFT on slabs in the DFT code, with no zero-point terms. A learned potential proposed the structures, r²SCAN+rVV10 converged them, and any other method is a single point on those. This sort missed our check against the temperatures at which chlorosilanes begin to exchange Cl for F on fluoride powders, which tests only an order. Over 14 cases, the path's highest point over the free reagent in r²SCAN+rVV10 put 16 of 22 like pairs (73%) in the measured order, where the mark was 75% and chance gives 50%. No other reagent or sort of surface was tested. Si(CH₃)₄, which doesn't react, lay above SiCl₄ on 5 of the 5 fluorides that have both values, where the mark was 5 of 6. No single step's measured barrier was found. RPBE has no dispersion term, so can put a state that dispersion binds, as it does a large adsorbed molecule, far too high. The methods' agreement is therefore also counted without it. A search with twice the effort and another seed led DFT to a highest saddle or a product over 0.1 eV lower in 8 of 28 repeated cases (by up to 1.19 eV), and to another sort of outcome in 3. On bare oxides alone, it found a lower one in 4 of 7. "], "members": [{"member": "CH₃", "note": "F* + Al(CH₃)₃ → CH₃* + AlF(CH₃)₂. The gap all but closes on the way. Its own record lists a doubt.", "r²SCAN+rVV10": -1.61, "HSE06-D3(BJ)": -1.69, "rev-vdW-DF2": -1.72, "RPBE": -1.46}, {"member": "Cl", "note": "F* + AlCl(CH₃)₂ → Cl* + AlF(CH₃)₂. The gap all but closes on the way. Its own record lists a doubt.", "r²SCAN+rVV10": -0.44, "HSE06-D3(BJ)": -0.53, "rev-vdW-DF2": -0.5, "RPBE": -0.29}], "agreement": {"margin": 0.03, "all methods but RPBE": {"on_each_member's_sign": {"agree": 2, "disagree": 0}, "on_each_pair's_order": {"agree": 1, "disagree": 0}}, "all methods": {"on_each_member's_sign": {"agree": 2, "disagree": 0}, "on_each_pair's_order": {"agree": 1, "disagree": 0}}, "HSE06-D3(BJ) against r²SCAN+rVV10": {"on_each_member's_sign": {"agree": 2, "disagree": 0}, "on_each_pair's_order": {"agree": 1, "disagree": 0}, "mean_difference": -0.085, "mean_absolute_difference_as_percent_of_the_mean_size": 8.3, "mean_absolute_difference_in_changes_between_members_as_percent_of_their_mean_size": 0.9}, "rev-vdW-DF2 against r²SCAN+rVV10": {"on_each_member's_sign": {"agree": 2, "disagree": 0}, "on_each_pair's_order": {"agree": 1, "disagree": 0}, "mean_difference": -0.085, "mean_absolute_difference_as_percent_of_the_mean_size": 8.3, "mean_absolute_difference_in_changes_between_members_as_percent_of_their_mean_size": 4.3}, "RPBE against r²SCAN+rVV10": {"on_each_member's_sign": {"agree": 2, "disagree": 0}, "on_each_pair's_order": {"agree": 1, "disagree": 0}, "mean_difference": 0.15, "mean_absolute_difference_as_percent_of_the_mean_size": 14.6, "mean_absolute_difference_in_changes_between_members_as_percent_of_their_mean_size": 0.0}}}]}